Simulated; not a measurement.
{"formula": "IrTe7Cl7", "space_group": "P-1", "property": "relaxed structure and formation energy", "method": {"name": "r²SCAN+rVV10", "program": "our DFT code", "known_error": "On crystals of molecules or chains in our tests, it missed measured formation enthalpies by 0.07 eV per atom and volumes by 3% on average. Its competing phases and elements may have used any of our builds. Put on one zero, their energies agreed within 0.13 meV per atom in nine of ten, but about one magnetic run in fifty ended in another state."}, "notes": ["A learned potential took the relaxation's first steps, and DFT finished it. No distortion of lower symmetry was looked for, except any that an order of spins or orbitals brings, so the crystal may be unstable against one.", "The values with spin–orbit coupling rest on a further run, with no atom moved. All the others leave it out. In our tests on six compounds, our DFT code and VASP differed by 0.01 eV per atom on average in the coupling's effect on the formation energy.", "The hull is built from a list of measured and predicted phases of these elements, in the same method. Most of those were relaxed by a learned potential and then loosely by DFT, which in a few left the potential's cell as it was.", "In our tests the cohesive energies of 22 transition metals missed by 0.4 eV per atom on average, and a compound carries its elements' errors in proportion.", "The cohesive energy is relative to free atoms, and not to free molecules.", "A label such as Te1 counts that element's sites, in the structure's order.", "The formation energy is relative to fcc Ir, trigonal Te and Cl₂ molecules.", "Our list of phases has no other structure of this formula, so none was compared.", "With spin–orbit coupling a gap in r²SCAN+rVV10 is usually too narrow, so it needn't be nearer the real one than the gap without."], "caution": "Some of these results are doubtful; see the notes after them.", "values": {"formation_energy_eV_per_atom": -0.581, "energy_above_hull_meV_per_atom": 0, "cohesive_energy_eV_per_atom": 2.87, "band_gap_eV": 1.47, "gap_is_direct": true, "least_direct_gap_eV": 1.47, "density_g_per_cm3": 5.18, "volume_Å3_per_atom": 28.5, "magnetic_order": "none", "formation_energy_with_spin_orbit_eV_per_atom": -0.569, "band_gap_with_spin_orbit_eV": 1.24, "least_direct_gap_with_spin_orbit_eV": 1.24, "dimensions_of_bonding": 0, "is_polar": false, "nearest_neighbours_Å": {"Te–Cl": 2.37, "Ir–Te": 2.62, "Te–Te": 2.79}, "neighbours": {"Ir": "6 Te at 2.62 to 2.71 Å [IrTe₆ octahedron, angles 85 to 92°]", "Te1 and Te5": "1 Ir at 2.64 to 2.69 Å, 2 Te at 2.79 to 2.83 Å and 1 Cl at 2.91 to 2.92 Å", "Te2": "3 Cl (1 at 2.37, 1 at 2.56 and 1 at 2.59 Å) and 1 Ir at 2.62 Å", "Te3": "3 Te (1 at 2.81, 1 at 2.83 and 1 at 2.95 Å) and 1 Cl at 3.05 Å", "Te4": "2 Ir at 2.70 and 2.71 Å and 2 Te at 2.95 and 3.08 Å", "Te6": "4 Cl at 2.47 to 2.76 Å and 1 Ir at 2.67 Å", "Te7": "3 Te (1 at 2.79, 1 at 2.82 and 1 at 3.08 Å)", "Cl1 and Cl3": "2 Te (1 at 2.56 to 2.59 and 1 at 2.91 to 2.92 Å) (86 to 88° apart)", "Cl2, Cl4, Cl6 and Cl7": "1 Te at 2.37 to 2.62 Å", "Cl5": "2 Te at 2.76 and 3.05 Å (115° apart)"}, "shortest_distances_of_other_pairs_Å": {"Ir–Ir": 3.99}, "lowest_mixture_of_other_formulas": [{"formula": "IrTe6Cl3", "space_group": "R-3c", "share_of_atoms": 0.667, "formation_energy_eV_per_atom": -0.456, "structure_is_from": "the Materials Project"}, {"formula": "TeCl4", "space_group": "C2/c", "share_of_atoms": 0.333, "formation_energy_eV_per_atom": -0.803, "structure_is_from": "the Materials Project"}], "energy_above_that_mixture_meV_per_atom": -9}, "structure": {"cell": {"a": 9.197, "b": 10.013, "c": 11.305, "alpha": 69.13, "beta": 67.23, "gamma": 66.54}, "sites": [["Ir", "2i", 0.0751, 0.1499, 0.3379], ["Te", "2i", 0.0459, 0.6522, 0.5172], ["Te", "2i", 0.0575, 0.6528, 0.8472], ["Te", "2i", 0.0705, 0.1572, 0.7007], ["Te", "2i", 0.1977, 0.9433, 0.5339], ["Te", "2i", 0.2138, 0.9405, 0.197], ["Te", "2i", 0.3466, 0.2371, 0.2236], ["Te", "2i", 0.356, 0.6957, 0.3812], ["Cl", "2i", 0.0149, 0.1549, 0.0222], ["Cl", "2i", 0.1968, 0.5163, 0.183], ["Cl", "2i", 0.2145, 0.4474, 0.715], ["Cl", "2i", 0.327, 0.6702, 0.7891], ["Cl", "2i", 0.3366, 0.263, 0.4621], ["Cl", "2i", 0.3527, 0.2591, -0.0029], ["Cl", "2i", 0.4557, 0.0376, 0.7713]], "relaxed_in": "r²SCAN+rVV10", "before_relaxation": {"source": "a calculated one from the Materials Project", "space_group": "P-1", "cell": {"a": 9.477, "b": 10.35, "c": 11.665, "alpha": 68.96, "beta": 66.67, "gamma": 66.89}, "sites": [["Ir", "2i", 0.0726, 0.149, 0.3409], ["Te", "2i", 0.0447, 0.6593, 0.5161], ["Te", "2i", 0.0568, 0.6582, 0.8396], ["Te", "2i", 0.0686, 0.1544, 0.6956], ["Te", "2i", 0.1926, 0.9465, 0.531], ["Te", "2i", 0.2065, 0.9488, 0.2016], ["Te", "2i", 0.3401, 0.2362, 0.2275], ["Te", "2i", 0.3466, 0.7126, 0.3801], ["Cl", "2i", 0.0191, 0.1558, 0.0298], ["Cl", "2i", 0.1965, 0.5053, 0.1898], ["Cl", "2i", 0.2093, 0.4621, 0.708], ["Cl", "2i", 0.32, 0.6761, 0.7843], ["Cl", "2i", 0.3257, 0.2603, 0.4617], ["Cl", "2i", 0.3515, 0.2575, 0.006], ["Cl", "2i", 0.4686, 0.0318, 0.7682]]}}, "notes_on_the_results": {"notes": ["Through their 1 Cl, Te1, Te3 and Te5 each share a corner with 1 Te (Te–Cl–Te 86 to 115°). Through its 3 Cl, Te2 shares corners with 2 Te (Te–Cl–Te 86 to 88°). Through its 4 Cl, Te6 shares a corner with 1 Te (Te–Cl–Te 115°). That count leaves out Ir.", "The strongest bonds, judged by their lengths, form separate Ir₂Te₁₄Cl₁₄ groups, and the shortest contact between those is Cl–Cl at 3.40 Å.", "No moments survive from a start with parallel spins.", "The band gap is direct, at the zone-boundary point k = (0.5, 0, 0.5). Here k is in the reciprocal axes of the conventional cell.", "Its band edges weren't searched for again with spin–orbit coupling, so its gap with that may be too wide.", "In our tests on crystals of molecules, so narrow a gap in r²SCAN+rVV10 was typically 25 to 40% narrower than HSE06's."]}, "run_times": {"relaxation_and_ground_state": ["The learned potential PET-MAD, first guess at the structure, which DFT may not use (30 atoms): 9 s on 4 vCPUs (AMD EPYC).", "Our DFT code, r²SCAN+rVV10 single point, 2 runs (30 atoms, 12 k-points): 12 s and 39 s (spin-polarised) on 16 vCPUs (Intel Xeon).", "Our DFT code, r²SCAN+rVV10 relaxation, 2 runs (30 atoms): 29 s (12 k-points, 11 steps) and 62 s (48 k-points, 2 steps) on 16 vCPUs.", "Our DFT code, r²SCAN+rVV10 single point with band energies, 3 runs (30 atoms, 12 k-points): from 37 s (bands at 15 k-points) to 64 s (bands at 69 k-points) on 16 vCPUs (Intel Xeon), summing to 2.5 min.", "Our DFT code, r²SCAN+rVV10+SOC single point with band energies (30 atoms, 12 k-points, bands at 11 k-points): 85 s on 16 vCPUs (Intel Xeon).", "Together these used 1.7 vCPU-hours."]}}